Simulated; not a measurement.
{"formula": "KRhBeH6", "space_group": "P312", "property": "spin–orbit splittings at the band edges", "method": {"name": "r²SCAN with spin–orbit coupling", "program": "dft", "known_error": "In our tests on 11 semiconductors with no atom heavier than tellurium, r²SCAN's split-off energies were typically 5% under the measured ones (in Carrier and Wei, arXiv:cond-mat/0403409), while its gaps are usually too narrow, and its spin splittings have had only one test against measurement (Sakano et al., arXiv:1205.3005)."}, "notes": ["The bands, and so the gap, were made self-consistent with spin–orbit coupling, with no atom moved.", "Coordinates of k are in the reciprocal axes of the conventional cell.", "The remaining notes are on the crystal's structure and ground state.", "The gap in r²SCAN is typically 20 to 30% too narrow, by our tests."], "structure": {"cell": {"a": 4.336, "c": 5.767}, "sites": [["K", "1a", 0, 0, 0], ["Rh", "1d", "1/3", "2/3", 0.5], ["Be", "1f", "2/3", "1/3", 0.5], ["H", "6l", 0.0087, 0.3652, 0.3394]], "relaxed_in": "r²SCAN", "starting_structure": "a calculated one from the Alexandria database"}, "values": {"r²SCAN_gap_without_the_coupling_eV": 1.98, "r²SCAN_gap_with_the_coupling_eV": 1.92, "valence_top_at": "near k = (0, 0, 0.33)", "conduction_bottom_at": "near k = (0.33, 0.33, 0.42)", "valence_spin_splitting_meV": 67, "conduction_spin_splitting_meV": 49}, "ground_state": {"method": "r²SCAN", "program": "dft", "energy_above_hull_meV_per_atom": 43, "magnetic_order": "none"}, "notes_on_the_results": {"notes": ["Without the coupling, neither edge is a threefold level that lies clear of the other bands, so no split-off energy is given.", "Spins at the valence edge: the band's two branches lie 67 meV apart. The edge lies 0.182 Å⁻¹ from A, where time reversal makes them meet, and 47 meV higher than the band there. The mean of the two branches is higher at the edge too, and without the coupling the edge already lies 0.20 Å⁻¹ from A. So it has been moved by something besides the splitting, and no linear coefficient describes it. Close to A the band's branches part by 2αk, with α of 0.44 eV Å along [0 0 1] and next to nothing across it, which doesn't count as the edge's.", "Spins at the conduction edge: the band's two branches lie 49 meV apart, with their spins along [0 0 1]. The edge is a valley away from the k-points at which time reversal makes them meet, so it has no linear coefficient."]}, "run_times": {"this_property": ["r²SCAN+SOC single point with band energies (9 atoms, 108 k-points, with a search for the band edges over many further k-points): 8 s on 16 vCPUs (Intel Xeon)."]}}